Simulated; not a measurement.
{"material": "amorphous In₀.₆Si₀.₄O₁.₇ on 4H-SiC", "family": "amorphous insulators on GaN and silicon carbide", "design": {"channel": "4H-SiC", "host": "In", "guest": "Si", "share": 0.4, "nitrogen": 0}, "what": "one cell of amorphous In₀.₆Si₀.₄O₁.₇", "formula": "In26O73Si17", "method": "Quenched from the melt with the learned potential PET-MAD, which also gave the vibrations, and relaxed with its cell in r²SCAN (our DFT code). The gap with vibrations is from one snapshot, so its difference from the gap at rest is noisy. A gap is at Γ. It passes over one filled level for every 20 anions, and up to as many empty ones that are spread over fewer than ten atoms. The optical permittivity is from r²SCAN in VASP.", "check_against_measurements": {"summary": "Barriers for holes were compared with 18 photoemission values from three groups, mostly of simple oxides on GaN. A change of insulator within one group's values was 0.63 eV off, against 1.03 eV for predicting no change, but among the metal oxides alone it was hardly better than predicting no change. Barriers for electrons failed the same check (1.6 eV off, no better than no change), and oxynitrides, the interface's own dipole and the other properties are unchecked.", "properties": {"barrier for holes": {"bar": "missed, with an error in a change of 0.63 eV, where 0.5 was allowed and predicting no change gives 1.03", "least_change_taken_as_resolved": "0.65 eV"}}, "failed": {"barrier for electrons": "an error in a change of 1.63 eV, against a bar of 0.50 and 1.60 for predicting no change"}}, "known_limit": "Against 12 measured cases on GaN and SiC, ten of this method's conduction edges were within about 0.8 eV, as often high as low. MgO's was about 3 eV too low, and that of an oxide of Al and Ti 1.5 eV too high. So a change in the barrier for electrons between insulators was no better than predicting none.", "caveats": ["By our own rule, a cell is partly crystallised if its cations' strongest Bragg peak is over half a perfect crystal's. Glassy ones have 0.15 to 0.4 of it, and some lie between.", "The hybrid's gaps of these glasses can miss those of real films by about 2 eV either way. Silica's is 9.9 eV against a measured 8.9 (Afanas'ev and Stesmans, 2000), and MgO's barriers on GaN are 2.3 eV for holes and 0.1 for electrons, against a measured 1.2 and 2.8 (Supardan and colleagues, 2019)."], "quench_ps": 13.8, "partly_crystallised": false, "density_g_cm3": 4.874, "optical_permittivity_zz": 3.287, "gap_ev": {"r2scan": 2.178, "hse06": 3.263, "dielectric_dependent_pbe0": 4.534, "dielectric_dependent_pbe0_with_vibrations": 4.209}, "cations": {"In": {"anions_around": 5.269, "median_bond_angstrom": 2.143}, "Si": {"anions_around": 4.0, "median_bond_angstrom": 1.632}}, "largest_force_left_ev_angstrom": 0.038, "structure_from_learned_potential": {"lattice_angstrom": [[11.704, 0.0, 0.0], [0.0, 11.704, 0.0], [0.0, 0.0, 11.704]], "sites_fractional": [["In", 0.3546, 0.2664, 0.8181], ["O", 0.8401, 0.8419, 0.6759], ["O", 0.1879, 0.3256, 0.865], ["O", 0.0276, 0.5778, 0.2676], ["O", 0.0182, 0.7649, 0.8776], ["O", 0.0474, 0.9216, 0.6785], ["In", 0.4222, 0.5889, 0.0237], ["In", 0.6628, 0.6986, 0.9891], ["O", 0.4941, 0.3565, 0.4326], ["Si", 0.6621, 0.6025, 0.2698], ["O", 0.0478, 0.5844, 0.0375], ["O", 0.5855, 0.0586, 0.6222], ["Si", 0.368, 0.3025, 0.0936], ["Si", 0.2793, 0.7124, 0.2381], ["O", 0.2763, 0.0492, 0.5704], ["O", 0.5687, 0.4935, 0.6434], ["O", 0.8031, 0.5831, 0.0044], ["Si", 0.3421, 0.9561, 0.2475], ["O", 0.572, 0.5483, 0.9379], ["O", 0.3274, 0.184, 0.3836], ["In", 0.5868, 0.9553, 0.1247], ["In", 0.9336, 0.6104, 0.8894], ["O", 0.8234, 0.2868, 0.127], ["O", 0.1704, 0.4036, 0.3061], ["In", 0.7092, 0.4518, 0.0731], ["In", 0.7213, 0.1841, 0.975], ["O", 0.6869, 0.1095, 0.8231], ["O", 0.2961, 0.2695, 0.6024], ["O", 0.827, 0.6435, 0.5011], ["O", 0.0279, 0.3588, 0.037], ["O", 0.8481, 0.9283, 0.2638], ["O", 0.9207, 0.1623, 0.9777], ["O", 0.2487, 0.2391, 0.1253], ["O", 0.7048, 0.0845, 0.119], ["In", 0.0518, 0.3288, 0.76], ["Si", 0.3051, 0.9271, 0.501], ["O", 0.1649, 0.7256, 0.1511], ["O", 0.7617, 0.417, 0.5226], ["O", 0.075, 0.6945, 0.6114], ["In", 0.1613, 0.2277, 0.2745], ["In", 0.8221, 0.8047, 0.418], ["O", 0.571, 0.5889, 0.3761], ["Si", 0.2632, 0.177, 0.5071], ["O", 0.9223, 0.9525, 0.0563], ["O", 0.3998, 0.428, 0.776], ["O", 0.724, 0.8397, 0.0955], ["Si", 0.7558, 0.7459, 0.7335], ["In", 0.1715, 0.0358, 0.7577], ["O", 0.8266, 0.627, 0.7404], ["O", 0.7565, 0.3909, 0.762], ["In", 0.5574, 0.8822, 0.6256], ["In", 0.494, 0.2088, 0.3289], ["In", 0.2022, 0.6193, 0.5062], ["Si", 0.4368, 0.8676, 0.9105], ["O", 0.6373, 0.3337, 0.9695], ["In", 0.4252, 0.4014, 0.5967], ["O", 0.0165, 0.5002, 0.7665], ["O", 0.5975, 0.6059, 0.1461], ["Si", 0.856, 0.8618, 0.1406], ["In", 0.583, 0.4266, 0.8107], ["In", 0.7807, 0.3395, 0.3612], ["O", 0.0629, 0.5061, 0.4799], ["In", 0.8353, 0.1073, 0.2396], ["O", 0.9229, 0.3191, 0.6273], ["O", 0.7447, 0.7074, 0.2906], ["O", 0.4736, 0.8722, 0.781], ["O", 0.9509, 0.3701, 0.3371], ["O", 0.2298, 0.7095, 0.3627], ["O", 0.722, 0.4718, 0.2556], ["O", 0.3148, 0.095, 0.8275], ["O", 0.362, 0.8219, 0.2113], ["O", 0.4859, 0.7604, 0.988], ["O", 0.9866, 0.8568, 0.4693], ["O", 0.5256, 0.2511, 0.7375], ["O", 0.295, 0.8776, 0.9235], ["O", 0.7192, 0.7923, 0.8548], ["Si", 0.0706, 0.8279, 0.5707], ["O", 0.8655, 0.1615, 0.4082], ["Si", 0.9085, 0.9558, 0.705], ["Si", 0.0508, 0.4621, 0.3455], ["Si", 0.6225, 0.1573, 0.7133], ["O", 0.9059, 0.9991, 0.8339], ["O", 0.69, 0.9078, 0.4766], ["O", 0.2075, 0.8438, 0.5537], ["Si", 0.9699, 0.0293, 0.9521], ["O", 0.4143, 0.2182, 0.9933], ["O", 0.3545, 0.5984, 0.2055], ["O", 0.1061, 0.0292, 0.9319], ["O", 0.0052, 0.1747, 0.1869], ["O", 0.4748, 0.9787, 0.9916], ["O", 0.4703, 0.0188, 0.2489], ["O", 0.2782, 0.9569, 0.3698], ["O", 0.9382, 0.7506, 0.1494], ["O", 0.7145, 0.2215, 0.62], ["In", 0.1716, 0.4568, 0.9837], ["In", 0.7228, 0.0768, 0.4939], ["O", 0.4512, 0.3292, 0.2029], ["O", 0.2646, 0.609, 0.9421], ["Si", 0.7841, 0.3424, 0.6394], ["O", 0.1323, 0.1818, 0.4501], ["In", 0.2988, 0.0665, 0.003], ["O", 0.8713, 0.0494, 0.6121], ["In", 0.9828, 0.1704, 0.541], ["In", 0.4186, 0.4851, 0.3346], ["Si", 0.9548, 0.2576, 0.084], ["In", 0.9435, 0.5661, 0.6099], ["O", 0.6485, 0.731, 0.645], ["O", 0.3434, 0.5261, 0.4949], ["O", 0.077, 0.1669, 0.6929], ["O", 0.3396, 0.4268, 0.0415], ["In", 0.6632, 0.5821, 0.5342], ["O", 0.4255, 0.8714, 0.5163], ["O", 0.6676, 0.187, 0.3482], ["Si", 0.0386, 0.6558, 0.1557], ["In", 0.1716, 0.7544, 0.948], ["O", 0.2543, 0.0157, 0.1619]]}, "structure_after_r2scan": {"lattice_angstrom": [[11.583, 0.348, -0.132], [0.348, 11.944, -0.058], [-0.132, -0.058, 11.415]], "sites_fractional": [["In", 0.3262, 0.2726, 0.7974], ["O", 0.8368, 0.8373, 0.6683], ["O", 0.1763, 0.3265, 0.8933], ["O", 0.0508, 0.5814, 0.2736], ["O", 0.0152, 0.7639, 0.8892], ["O", 0.0427, 0.9168, 0.6842], ["In", 0.4267, 0.6025, 0.036], ["In", 0.66, 0.6919, 0.982], ["O", 0.4801, 0.3428, 0.4388], ["Si", 0.6675, 0.5902, 0.2606], ["O", 0.0597, 0.5668, 0.0403], ["O", 0.5707, 0.0806, 0.6078], ["Si", 0.3833, 0.3256, 0.0896], ["Si", 0.2765, 0.7151, 0.243], ["O", 0.2736, 0.0457, 0.5744], ["O", 0.5715, 0.4858, 0.6451], ["O", 0.8015, 0.574, 0.9914], ["Si", 0.3286, 0.9525, 0.2427], ["O", 0.5453, 0.5804, 0.9051], ["O", 0.3205, 0.1758, 0.3844], ["In", 0.5673, 0.93, 0.1171], ["In", 0.9428, 0.6144, 0.8989], ["O", 0.8355, 0.2517, 0.1674], ["O", 0.2176, 0.4173, 0.3195], ["In", 0.7758, 0.4225, 0.0592], ["In", 0.6102, 0.1773, 0.9774], ["O", 0.6614, 0.1168, 0.8213], ["O", 0.301, 0.2619, 0.6074], ["O", 0.837, 0.6268, 0.5013], ["O", 0.9379, 0.3422, 0.9941], ["O", 0.8331, 0.9184, 0.2718], ["O", 0.9228, 0.1328, 0.9856], ["O", 0.2853, 0.2446, 0.1374], ["O", 0.6672, 0.0715, 0.1076], ["In", 0.0151, 0.3167, 0.8145], ["Si", 0.2983, 0.9268, 0.498], ["O", 0.1619, 0.7301, 0.1497], ["O", 0.7663, 0.407, 0.5119], ["O", 0.0886, 0.6968, 0.6281], ["In", 0.168, 0.2503, 0.2808], ["In", 0.8169, 0.7912, 0.4263], ["O", 0.582, 0.5579, 0.3669], ["Si", 0.2605, 0.1716, 0.5127], ["O", 0.91, 0.9361, 0.0671], ["O", 0.3437, 0.4417, 0.7667], ["O", 0.7179, 0.8256, 0.0975], ["Si", 0.7594, 0.7418, 0.7281], ["In", 0.174, 0.0176, 0.7776], ["O", 0.8402, 0.6265, 0.7393], ["O", 0.7664, 0.4022, 0.7638], ["In", 0.5647, 0.8926, 0.6096], ["In", 0.4841, 0.2048, 0.3275], ["In", 0.223, 0.6334, 0.5223], ["Si", 0.4384, 0.8908, 0.8942], ["O", 0.6452, 0.3455, 0.975], ["In", 0.4226, 0.4031, 0.6006], ["O", 0.0394, 0.4958, 0.7826], ["O", 0.5943, 0.6067, 0.1379], ["Si", 0.8475, 0.8479, 0.148], ["In", 0.5946, 0.4377, 0.8186], ["In", 0.8317, 0.3436, 0.3498], ["O", 0.0927, 0.513, 0.491], ["In", 0.7902, 0.0925, 0.2399], ["O", 0.9267, 0.3172, 0.6407], ["O", 0.7332, 0.6988, 0.2979], ["O", 0.4955, 0.8916, 0.7709], ["O", 0.0046, 0.3727, 0.3316], ["O", 0.228, 0.7158, 0.3699], ["O", 0.7543, 0.4713, 0.2392], ["O", 0.2986, 0.1132, 0.8426], ["O", 0.3561, 0.8187, 0.2137], ["O", 0.4912, 0.7971, 0.9942], ["O", 0.9839, 0.8405, 0.4705], ["O", 0.5139, 0.2756, 0.7377], ["O", 0.296, 0.8875, 0.8756], ["O", 0.7238, 0.7858, 0.8534], ["Si", 0.0719, 0.8243, 0.5767], ["O", 0.8656, 0.1723, 0.4086], ["Si", 0.9012, 0.9475, 0.7057], ["Si", 0.0903, 0.4737, 0.3534], ["Si", 0.6081, 0.173, 0.7054], ["O", 0.8826, 0.9825, 0.8379], ["O", 0.6916, 0.9127, 0.4813], ["O", 0.2082, 0.8462, 0.5592], ["Si", 0.9558, 0.0013, 0.9572], ["O", 0.4351, 0.2397, 0.9863], ["O", 0.356, 0.6027, 0.2106], ["O", 0.0933, 0.9785, 0.938], ["O", 0.0592, 0.1936, 0.156], ["O", 0.4653, 0.0043, 0.9775], ["O", 0.4546, 0.0099, 0.2416], ["O", 0.2597, 0.9589, 0.3652], ["O", 0.933, 0.7351, 0.1537], ["O", 0.7117, 0.2304, 0.6274], ["In", 0.2108, 0.4966, 0.8946], ["In", 0.7219, 0.0813, 0.4978], ["O", 0.4707, 0.3414, 0.2022], ["O", 0.2768, 0.6492, 0.9362], ["Si", 0.7854, 0.3446, 0.6392], ["O", 0.1272, 0.1914, 0.4618], ["In", 0.3068, 0.102, 0.0208], ["O", 0.8685, 0.0456, 0.6124], ["In", 0.985, 0.1653, 0.5601], ["In", 0.4167, 0.4777, 0.3345], ["Si", 0.9496, 0.2317, 0.0786], ["In", 0.966, 0.5657, 0.6181], ["O", 0.6522, 0.7278, 0.6336], ["O", 0.3672, 0.5425, 0.501], ["O", 0.0664, 0.1564, 0.7275], ["O", 0.3448, 0.444, 0.0324], ["In", 0.6676, 0.572, 0.5331], ["O", 0.424, 0.8712, 0.5058], ["O", 0.6513, 0.1508, 0.3446], ["Si", 0.0477, 0.6491, 0.1521], ["In", 0.1708, 0.7946, 0.9557], ["O", 0.2433, 0.0036, 0.1424]]}, "run_times": ["r²SCAN and HSE06 on the channel's crystal in our DFT code (8 atoms): 8 s on 16 vCPUs (Intel Xeon).", "melt, quench and vibrations of the glass with PET-MAD, 6 runs (116 atoms): 1,939 to 2,180 s each on 4 vCPUs (AMD EPYC).", "r²SCAN relaxation of the glass in our DFT code, 6 runs (116 atoms): 152 to 757 s each on 16 vCPUs (AMD EPYC, Intel Xeon).", "levels of the glass in our DFT code, once with HSE06 and twice with dielectric-dependent PBE0, 6 runs (116 atoms): 244 to 493 s each on 16 vCPUs (AMD EPYC, Intel Xeon).", "melt and quench of the insulator on the channel with PET-MAD, 10 runs (288 atoms): 584 to 1,911 s each on 16 vCPUs (AMD EPYC, Intel Xeon).", "r²SCAN relaxation of the stack in our DFT code, 10 runs (384 atoms): 197 to 562 s each on 16 vCPUs (AMD EPYC, Intel Xeon)."]}